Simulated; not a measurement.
{"material": "amorphous Hf₉₄Y₆ oxide", "family": "amorphous high-κ oxides", "design": {"base": "Hf", "second": "Y", "second_percent": 6, "third": null, "third_percent": 0, "fourth": null, "fourth_percent": 0, "nitrogen": 0}, "nominal_atomic_percent": {"Hf": 31.65, "O": 66.33, "Y": 2.02}, "method": "One cell of this glass, which learned potentials quenched from the melt and DFT then relaxed. One cell's values scatter about the glass's. Springs kept the hot anions from pairing. So fast a quench leaves more disorder than a real glass has, and the composition may really crystallise or unmix. VASP then calculated the cells in r²SCAN+rVV10 at one k-point, without spin. A cell counts as relaxed if no force is over 0.15 eV/Å. A learned potential proposes how the ions follow a strain or a field, and directions in which it slides are pinned. That can leave one cell's modulus a fifth too high. The moduli are Voigt's averages, an upper bound. Neighbours are counted within 1.32 times the cation's usual distance to its three nearest anions, and their means are over the cations. The mean bond length averages each kind of bond's median. The formation energy is from the elements' crystals and molecules, whose runs had their own cutoff and k-meshes, with no correction. The electrons' responses are plain r²SCAN's. The spectrum is of independent electrons on a finer mesh, with the empty bands raised by HSE06's shift. Tauc's line is fitted where α is 30,000 to 200,000 per cm, and no gap is given where it ends well below the cells' lowest transitions. The index is at 633 nm, from ε∞ in a finite field, with that spectrum's dispersion.", "check_against_measurements": {"summary": "Against measurements on dense films and bulk glasses of oxides and oxynitrides, this method's mean error, and its root-mean-square error in a change, were: density 1% low and 5% (45 cases); Young's modulus 18% low and 21% (29 cases); index 1% high and 3% (34 cases); dielectric constant κ 3% low and 37% (76 cases); Tauc gap 13% low and 23% (31 cases, and 1 with no value). Over amorphous materials of all sorts, they were 1% high and 2% for 50 bond lengths, and 1% high and 13% for 53 coordination numbers. No formation energy or thermal conductivity was compared.", "properties": {"density": {"bar": "met", "least_change_taken_as_resolved": "12%"}, "Young's modulus": {"bar": "missed, with an error in a change of 21% (23% among films), against a bar of 11% and 64% for predicting no change", "least_change_taken_as_resolved": "26%"}, "refractive index": {"bar": "missed, with an error in a change of 4.1% among films, against a bar of 3.5% and 19% for predicting no change", "least_change_taken_as_resolved": "7%"}, "dielectric constant κ": {"bar": "missed, with an error in a change of 37% (45% among films), against a bar of 15% and 90% for predicting no change", "least_change_taken_as_resolved": "57%"}, "Tauc gap": {"bar": "missed, with an error in a change of 23%, against a bar of 9% and 39% for predicting no change", "least_change_taken_as_resolved": "26%"}, "mean bond length": {"bar": "missed, with an error in a change of 2.7% among films, against a bar of 2% and 22% for predicting no change", "least_change_taken_as_resolved": "4%"}, "mean coordination number": {"bar": "missed, with an error in a change of 13% (15% among films), against a bar of 10% and 69% for predicting no change", "least_change_taken_as_resolved": "17%"}}}, "atoms_in_the_cell": {"Hf": 32, "O": 67, "Y": 2}, "density_g_per_cm3": 9.27, "youngs_modulus_gpa": 127.467, "mean_coordination": 6.471, "mean_bond_length_angstrom": 2.112, "formation_energy_ev_per_atom": -3.733, "bulk_modulus_gpa": 136.462, "shear_modulus_gpa": 47.409, "failures": [], "structure_from_the_learned_potential": {"cubic_cell_side_angstrom": 10.849, "positions_angstrom": {"Hf": [[4.388, 1.081, 8.325], [9.981, 8.552, 6.605], [0.093, 7.747, 1.282], [2.907, 4.001, 7.809], [7.516, 9.945, 2.785], [5.959, 4.726, 7.774], [2.924, 6.495, 10.566], [10.033, 2.222, 1.822], [4.787, 9.22, 4.374], [6.861, 8.997, 7.644], [8.08, 3.607, 4.635], [8.715, 10.682, 10.664], [3.686, 2.91, 0.42], [8.621, 6.613, 9.661], [6.953, 6.664, 5.379], [2.086, 10.267, 6.111], [10.583, 10.524, 3.598], [5.393, 9.378, 10.483], [0.82, 1.497, 8.928], [0.171, 5.182, 6.988], [8.412, 5.47, 2.029], [4.267, 4.427, 4.463], [8.479, 1.069, 7.618], [0.121, 4.387, 10.341], [0.223, 2.517, 5.329], [0.843, 8.833, 9.377], [3.784, 7.147, 7.508], [5.729, 1.516, 5.228], [1.726, 4.756, 2.438], [5.014, 6.953, 2.125], [7.409, 3.36, 10.336], [2.202, 10.301, 1.067]], "O": [[8.48, 1.847, 0.361], [4.756, 7.407, 0.104], [0.196, 2.327, 10.702], [2.007, 5.888, 7.492], [7.426, 10.629, 9.001], [10.452, 1.686, 7.119], [1.175, 0.748, 4.865], [2.603, 7.864, 8.969], [1.122, 3.151, 3.572], [4.183, 5.051, 6.439], [2.521, 5.43, 4.216], [2.527, 0.78, 7.523], [4.839, 2.99, 7.742], [4.937, 8.985, 8.43], [9.724, 1.671, 3.935], [2.222, 4.418, 0.225], [10.05, 7.891, 8.575], [3.622, 10.785, 4.735], [3.56, 3.605, 2.522], [0.931, 9.177, 2.554], [3.168, 8.442, 6.002], [7.51, 2.677, 8.519], [6.569, 5.741, 1.618], [0.013, 6.832, 5.898], [3.942, 2.491, 5.112], [7.676, 1.948, 5.83], [6.125, 0.111, 3.827], [7.308, 8.068, 9.403], [6.216, 8.42, 2.966], [9.858, 0.549, 9.149], [8.212, 5.76, 4.025], [3.206, 1.255, 1.334], [8.222, 7.511, 6.724], [0.955, 3.63, 8.621], [9.828, 4.077, 5.659], [3.007, 2.432, 9.386], [4.901, 0.435, 10.037], [8.482, 3.501, 2.608], [9.037, 7.075, 0.865], [10.78, 4.161, 1.576], [6.122, 3.296, 4.207], [7.135, 4.78, 6.181], [8.563, 10.069, 6.753], [9.17, 0.076, 1.947], [9.892, 5.284, 8.646], [1.609, 10.707, 10.018], [5.669, 0.393, 6.903], [7.082, 5.252, 9.31], [0.508, 9.261, 5.124], [3.991, 5.431, 9.026], [0.659, 6.404, 10.618], [0.805, 0.814, 2.161], [5.797, 6.742, 7.288], [5.559, 3.256, 0.086], [10.244, 9.29, 0.022], [3.21, 6.132, 1.691], [1.581, 3.659, 6.268], [8.895, 4.669, 0.053], [7.074, 9.816, 0.772], [0.745, 9.657, 7.56], [4.077, 9.676, 1.129], [8.974, 9.279, 3.929], [3.62, 8.054, 3.367], [1.874, 8.35, 0.388], [6.122, 8.599, 5.674], [0.474, 6.439, 2.746], [5.386, 6.085, 4.109]], "Y": [[1.664, 7.451, 4.314], [2.722, 1.662, 3.432]]}}, "structure_relaxed_by_dft": {"cubic_cell_side_angstrom": 10.763, "positions_angstrom": {"Hf": [[4.468, 0.847, 8.377], [9.857, 8.483, 6.576], [0.176, 7.616, 1.169], [2.916, 3.575, 7.384], [7.461, 9.986, 2.903], [5.847, 4.615, 7.784], [3.041, 6.293, 10.36], [10.082, 2.24, 1.853], [4.741, 9.251, 4.394], [6.76, 9.064, 7.609], [7.88, 3.731, 4.567], [8.709, 10.583, 10.661], [3.774, 2.654, 0.367], [8.516, 6.576, 9.522], [6.799, 6.702, 5.367], [2.063, 10.187, 6.103], [10.518, 10.348, 3.548], [5.488, 9.412, 10.436], [0.772, 1.353, 8.814], [0.132, 5.026, 6.852], [8.361, 5.592, 2.02], [4.238, 4.464, 4.265], [8.236, 1.116, 7.593], [0.201, 4.287, 10.148], [10.749, 2.38, 5.228], [0.957, 8.718, 9.27], [3.612, 6.8, 7.217], [5.576, 1.645, 5.385], [1.71, 4.683, 2.312], [4.884, 7.209, 2.004], [7.395, 3.384, 10.378], [2.262, 10.128, 1.109]], "O": [[8.455, 1.848, 0.451], [4.762, 7.358, 10.698], [0.265, 2.224, 10.603], [2.005, 5.554, 7.313], [7.272, 10.613, 9.124], [10.225, 1.64, 7.019], [1.131, 0.699, 4.825], [2.616, 7.625, 8.751], [0.893, 3.037, 3.362], [4.173, 4.924, 6.3], [2.416, 5.356, 4.132], [2.551, 0.887, 7.425], [4.941, 2.71, 7.417], [4.824, 9.489, 8.469], [9.545, 1.494, 3.821], [2.305, 4.258, 0.187], [10.019, 7.829, 8.522], [3.701, 0.109, 4.958], [3.484, 3.526, 2.489], [0.949, 8.98, 2.529], [3.097, 8.367, 5.954], [7.37, 2.75, 8.53], [6.527, 5.96, 1.646], [0.004, 6.756, 5.891], [3.745, 2.658, 5.184], [7.59, 2.081, 5.791], [6.061, 0.228, 3.938], [7.175, 8.09, 9.37], [6.197, 8.447, 3.103], [9.689, 0.58, 9.08], [8.078, 5.846, 4.016], [3.293, 1.087, 1.504], [8.1, 7.469, 6.757], [1.0, 3.417, 8.446], [9.654, 4.048, 5.531], [3.193, 2.383, 9.223], [4.89, 0.68, 10.27], [8.477, 3.612, 2.593], [9.007, 7.117, 0.76], [10.723, 4.134, 1.41], [5.964, 3.25, 4.097], [6.963, 4.814, 6.119], [8.477, 9.993, 6.833], [9.183, 10.688, 1.934], [9.838, 5.191, 8.543], [1.766, 10.593, 9.943], [6.004, 0.398, 6.968], [6.999, 5.253, 9.247], [0.505, 9.155, 5.134], [4.009, 5.164, 8.823], [0.788, 6.273, 10.463], [0.871, 0.697, 2.13], [5.626, 6.714, 7.278], [5.558, 3.383, 0.255], [10.333, 9.247, 10.757], [3.207, 6.117, 1.645], [1.413, 3.49, 6.026], [8.846, 4.74, 0.035], [7.067, 9.754, 0.903], [0.704, 9.746, 7.568], [4.221, 9.4, 1.258], [8.875, 9.204, 4.057], [3.494, 8.152, 3.366], [1.995, 8.233, 0.317], [5.988, 8.613, 5.744], [0.347, 6.319, 2.678], [5.233, 6.206, 4.085]], "Y": [[1.564, 7.367, 4.227], [2.655, 1.678, 3.478]]}}, "run_times": ["melt and quench on the learned potential PET-MAD-S 1.6 (with VASP's single points, to correct its pressure), 6 runs (101 atoms): 7,618 to 12,310 s each on 4 vCPUs (AMD EPYC).", "r²SCAN+rVV10 relaxation in VASP, 6 runs (101 atoms): 448 to 2,681 s each on 16 vCPUs (AMD EPYC).", "r²SCAN response to a field in VASP, 4 runs (101 atoms): 1,623 to 1,997 s each on 16 vCPUs (AMD EPYC).", "r²SCAN+rVV10 force constants in VASP, 4 runs (101 atoms): 537 to 1,081 s each on 16 vCPUs (AMD EPYC, Intel Xeon).", "r²SCAN+rVV10 elastic constants in VASP, 6 runs (101 atoms): 908 to 1,448 s each on 16 vCPUs (AMD EPYC, Intel Xeon).", "HSE06 levels in VASP, 4 runs (101 atoms): 305 to 379 s each on 16 vCPUs (AMD EPYC).", "r²SCAN optical spectrum in VASP, 4 runs (101 atoms): 594 to 1,017 s each on 16 vCPUs (AMD EPYC)."]}